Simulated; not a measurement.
{"formula": "Mg2HfSn", "space_group": "P4/mmm", "property": "relaxed structure and formation energy", "method": {"name": "r²SCAN", "program": "dft", "known_error": "On alloys and other crystals with few anions or none in our tests, it missed measured formation enthalpies by 0.05 eV per atom and volumes by 1.5% on average. Its competing phases and elements may have used any of our builds. Put on one zero, their energies agreed within 0.13 meV per atom in nine of ten, but about one magnetic run in fifty ended in another state."}, "notes": ["A learned potential took the relaxation's first steps, and DFT finished it. No distortion of lower symmetry was looked for, except any that an order of spins or orbitals brings, so the crystal may be unstable against one.", "The values with spin–orbit coupling rest on a further run, with no atom moved. All the others leave it out.", "The hull is built from a list of measured and predicted phases of these elements, in the same method. Most of those were relaxed by a learned potential and then loosely by DFT, which in a few left the potential's cell as it was.", "In our tests the cohesive energies of 22 transition metals missed by 0.4 eV per atom on average, and a compound carries its elements' errors in proportion.", "The states at the Fermi level are averaged over about 0.1 eV.", "The formation energy is relative to hcp Mg, hcp Hf and grey Sn.", "Our list of phases has no other structure of this formula, so none was compared.", "r²SCAN puts grey tin, the reference for Sn, about 0.1 eV per atom too far below white tin, the metal (against the real difference in Mehl et al., arXiv:2010.07168). So a metal's formation energy can be about 0.1 eV too high for each Sn atom, as our fit to measured intermetallics also finds, with a wide scatter. That changes its energy above the hull only where elemental Sn is a competing phase."], "structure": {"cell": {"a": 4.319, "c": 4.479}, "sites": [["Mg", "2e", 0, 0.5, 0.5], ["Hf", "1a", 0, 0, 0], ["Sn", "1c", 0.5, 0.5, 0]], "relaxed_in": "r²SCAN", "before_relaxation": {"source": "a calculated one from the Alexandria database", "space_group": "P4/mmm", "cell": {"a": 4.336, "c": 4.514}, "sites": [["Mg", "2e", 0, 0.5, 0.5], ["Hf", "1a", 0, 0, 0], ["Sn", "1c", 0.5, 0.5, 0]]}}, "values": {"formation_energy_eV_per_atom": -0.17, "energy_above_hull_meV_per_atom": 82, "cohesive_energy_eV_per_atom": 3.43, "band_gap_eV": 0.0, "states_at_fermi_level_per_eV_per_atom": 0.41, "unenhanced_sommerfeld_coefficient_mJ_per_K2_per_mol_of_atoms": 0.98, "density_g_per_cm3": 6.87, "volume_Å3_per_atom": 20.89, "magnetic_order": "none", "formation_energy_with_spin_orbit_eV_per_atom": -0.17, "band_gap_with_spin_orbit_eV": 0.0, "states_at_fermi_level_with_spin_orbit_per_eV_per_atom": 0.42, "dimensions_of_bonding": 3, "is_polar": false, "nearest_neighbours_Å": {"Hf–Sn": 3.05, "Mg–Mg": 3.05}, "neighbours": {"Mg": "4 Mg at 3.05 Å, 4 Hf at 3.11 Å and 4 Sn at 3.11 Å [cuboctahedron]", "Hf": "4 Sn at 3.05 Å and 8 Mg at 3.11 Å", "Sn": "4 Hf at 3.05 Å and 8 Mg at 3.11 Å [cuboctahedron]"}, "lowest_mixture_of_other_formulas": [{"formula": "Hf5Sn3", "space_group": "P6_3/mcm", "share_of_atoms": 0.4, "formation_energy_eV_per_atom": -0.433, "structure_is_from": "the Materials Project"}, {"formula": "Mg2Sn", "space_group": "Fm-3m", "share_of_atoms": 0.3, "formation_energy_eV_per_atom": -0.26, "structure_is_from": "the Materials Project"}, {"formula": "Mg", "share_of_atoms": 0.3}], "energy_above_that_mixture_meV_per_atom": 82}, "notes_on_the_results": {"notes": ["No lower state came from starting with parallel or opposed spins. The first, coarse run had moments, which died in the relaxation."]}, "run_times": {"relaxation_and_ground_state": ["The learned potential PET-MAD, first guess at the structure, which DFT may not use (4 atoms): 12 s on 4 vCPUs (AMD EPYC).", "r²SCAN single point, 12 runs: from 5 s (4 atoms, 360 k-points, light settings) to 11 s (8 atoms, 192 k-points, spin-polarised, light settings) on 4 vCPUs (AMD EPYC), summing to 91 s.", "r²SCAN relaxation, 2 runs (4 atoms, 432 k-points, spin-polarised, 5 steps): 14 to 18 s each on 4 vCPUs (AMD EPYC).", "r²SCAN relaxation (4 atoms, 2,420 k-points, 4 steps): 10 s on 16 vCPUs (AMD EPYC).", "r²SCAN single point with band energies (4 atoms, 588 k-points, bands at 249 k-points): 11 s on 4 vCPUs (AMD EPYC).", "r²SCAN single point with density of states (4 atoms, 13×13×13 k-mesh): 14 s on 4 vCPUs (AMD EPYC).", "r²SCAN+SOC single point with density of states (4 atoms, 13×13×13 k-mesh): 18 s on 16 vCPUs (AMD EPYC).", "Together these used 18 vCPU-minutes."]}}